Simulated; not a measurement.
{"material": "Zr₂Rh on Ge(001)", "family": "metallic compounds on silicon and germanium", "design": {"semiconductor": "Ge", "face": "(001)", "contact": "Zr2Rh"}, "name": "Zr₂Rh on Ge(001)", "semiconductor": "Ge", "semiconductor_face": "(001)", "contact": "Zr2Rh", "contact_structure": "relaxed from COD 1524522", "contact_space_group": "I4/mcm", "spin": "none, so any magnetic order is left out", "terminating_element": null, "segregated_element": null, "method": "Periodic cells of alternating semiconductor and contact, each with two interfaces and its own orientation of the contact, which takes the strain. The learned potential PET-MAD chose each cell's endings and arrangement. Our DFT code then relaxed all but the semiconductor's middle in r²SCAN (PAW, 480 eV). A barrier joins r²SCAN's Fermi level to the bulk's HSE06 band edges through the electrostatic potential in that middle, with spin–orbit coupling in the valence edge. It and the interface energy are means of the cell's two interfaces. The interface energy is against the bulk semiconductor and the strained contact, whose strain energy is the learned potential's, at the chemical potentials given, which are in the middle of any range that is left free, and against the pure element for any added atoms. That with no reservoir has each cell at the potentials that favour it least, of those that the two crystals allow. A relaxation has settled once its forces are under 0.12 eV/Å and the next step promises under 0.03 eV, or once they are under 0.35 eV/Å and two steps have gained under 0.03 eV.", "check_against_measurements": {"summary": "This method failed its comparison with measurements on such contacts. Against published barriers of 12 compound contacts on Si and Ge, half of them sputtered nitrides and most with one reading, it was 0.30 eV off (root mean square). The difference between two contacts was 0.36 eV off, which is worse than the 0.26 eV of predicting none, and had the right sign in only 7 of 18 pairs that differ by 0.2 eV or more. Three of the nitrides, including the worst miss, had an amorphous layer at the interface, which the calculation lacks, but it fails without them too. SiGe and interface energies are unchecked. So these values are this method's, and aren't known to be a real contact's.", "properties": {}}, "known_limit": "In the comparison with measurements, six of the seven contacts on Ge whose electron barriers were calculated under 0.35 eV measure 0.49 to 0.60 eV. So a low calculated electron barrier on Ge, or a high one for holes, is probably not a real contact's.", "notes": ["every interface is clean and at 0 K; the search lets the outer 3 to 4 Å of each crystal mix, which for a reactive metal can take up most or all of the contact, as that may be only 11 Å thick", "the search is short and can miss the lowest arrangement, and the barriers have no image lowering or band bending", "the k-mesh is shifted to leave out the zone's centre, so states at a band's very edge aren't sampled; a negative barrier means that the Fermi level lies in the band, and its size is rough", "VASP supplied the band edges' small steps from the k-mesh to the true extrema, and the spin–orbit shift"], "caution": "Some of these results are doubtful; see the notes after them.", "electron_barrier_eV": 0.62, "hole_barrier_eV": 0.04, "hse06_band_gap_eV": 0.65, "interface_energy_J_per_m2": -0.68, "interface_energy_with_no_reservoir_J_per_m2": -0.39, "values_are": "means over the cells", "cells_without_a_result": 0, "barrier_standard_error_eV": 0.1, "barrier_standard_error_is": "from the difference between a cell's two interfaces", "chemical_potentials_against_the_elements_eV": {"Ge": 0.0, "Zr": -0.44, "Rh": -0.89}, "cells": [{"contact_face": "(110)", "contact_strains_percent": [3.1, 0.3], "area_angstrom2": 80.5, "formula": "Ge81Rh19Zr44", "electron_barrier_eV": 0.64, "hole_barrier_eV": 0.01, "interface_energy_J_per_m2": -0.67, "rough_electron_barriers_at_the_semiconductors_upper_and_lower_faces_from_the_field_in_its_middle_eV": [0.84, 0.44], "depth_of_the_deepest_atom_whose_bonding_differs_from_the_bulks_angstrom": 4.3, "k_mesh": [6, 2, 1], "largest_force_eV_per_angstrom": 0.068, "relaxation_settled": true, "thickest_mixed_layer_angstrom": 3.9, "contact_atoms": 63, "contact_atoms_over_3.6_angstrom_from_the_semiconductors": 29, "structure_from_the_learned_potential": {"lattice_angstrom": [[4.013, 4.013, 0.0], [-12.04, 8.027, 0.0], [-1.38, -1.407, 37.959]], "species": ["Zr", "Zr", "Zr", "Rh", "Rh", "Rh", "Rh", "Rh", "Rh", "Zr", "Zr", "Zr", "Ge", "Ge", "Zr", "Zr", "Zr", "Zr", "Ge", "Rh", "Ge", "Ge", "Ge", "Zr", "Zr", "Ge", "Ge", "Ge", "Ge", "Zr", "Ge", "Ge", "Ge", "Ge", "Ge", "Ge", "Ge", "Ge", "Ge", "Ge", "Ge", "Ge", "Ge", "Ge", "Ge", "Ge", "Ge", "Ge", "Ge", "Ge", "Ge", "Ge", "Ge", "Ge", "Ge", "Ge", "Ge", "Ge", "Ge", "Ge", "Ge", "Ge", "Ge", "Ge", "Ge", "Ge", "Ge", "Ge", "Ge", "Ge", "Ge", "Ge", "Ge", "Ge", "Ge", "Ge", "Ge", "Ge", "Ge", "Ge", "Ge", "Ge", "Ge", "Ge", "Ge", "Ge", "Ge", "Ge", "Ge", "Ge", "Ge", "Ge", "Zr", "Zr", "Zr", "Ge", "Ge", "Ge", "Zr", "Ge", "Ge", "Ge", "Zr", "Zr", "Zr", "Ge", "Ge", "Ge", "Zr", "Zr", "Zr", "Rh", "Rh", "Rh", "Rh", "Rh", "Rh", "Zr", "Zr", "Zr", "Zr", "Zr", "Zr", "Zr", "Zr", "Zr", "Zr", "Zr", "Zr", "Rh", "Rh", "Rh", "Rh", "Rh", "Rh", "Zr", "Zr", "Zr", "Zr", "Zr", "Zr", "Zr", "Zr", "Zr"], "cartesian_positions_angstrom": [[-6.744, 6.458, -16.029], [-1.275, 5.061, -15.813], [-7.951, 11.815, -15.77], [-7.383, 9.251, -15.392], [-9.403, 7.205, -15.362], [-3.995, 5.746, -15.181], [-0.531, 2.322, -15.133], [1.451, 4.329, -15.112], [-1.932, 7.746, -15.146], [-4.65, 8.35, -14.667], [-3.355, 3.171, -14.125], [-9.873, 9.757, -13.975], [-7.74, 7.652, -13.486], [-0.449, 3.988, -13.249], [-2.373, 6.156, -12.916], [-5.938, 5.641, -12.913], [-6.363, 10.269, -12.815], [-1.214, 1.062, -12.743], [-4.344, 8.009, -12.022], [0.259, 5.669, -11.612], [-4.049, 4.106, -11.636], [-8.738, 10.735, -11.483], [-10.841, 8.626, -11.581], [-8.223, 8.137, -10.734], [0.724, 3.137, -10.664], [-7.206, 5.485, -10.348], [-1.722, 5.811, -10.145], [-1.863, 1.919, -10.023], [-5.846, 9.896, -10.004], [-4.448, 6.224, -9.918], [-10.068, 8.191, -8.666], [-2.051, 7.937, -8.672], [-2.017, 3.932, -8.57], [2.075, 3.922, -8.487], [-6.066, 7.936, -8.458], [-4.051, 4.028, -7.163], [0.004, 4.023, -7.117], [-11.988, 8.041, -7.128], [-8.1, 8.056, -7.106], [-3.984, 8.005, -7.09], [0.003, 2.022, -5.684], [-8.029, 6.032, -5.691], [-8.006, 10.058, -5.68], [-0.014, 6.035, -5.701], [-4.019, 6.005, -5.674], [-6.02, 10.033, -4.257], [-2.007, 6.02, -4.257], [-6.02, 6.02, -4.257], [2.007, 2.007, -4.257], [-2.007, 2.007, -4.257], [-10.033, 8.027, -2.838], [-2.007, 8.027, -2.838], [-6.02, 8.027, -2.838], [2.007, 4.013, -2.838], [-2.007, 4.013, -2.838], [-4.013, 8.027, -1.419], [0.0, 4.013, -1.419], [-4.013, 4.013, -1.419], [-8.027, 8.027, -1.419], [4.013, 4.013, -1.419], [-8.027, 6.02, 0.0], [0.0, 6.02, 0.0], [-4.013, 6.02, 0.0], [-8.027, 10.033, 0.0], [0.0, 2.007, 0.0], [-2.007, 6.02, 1.419], [2.007, 2.007, 1.419], [-2.007, 2.007, 1.419], [-6.02, 6.02, 1.419], [-6.02, 10.033, 1.419], [-2.007, 8.027, 2.838], [2.007, 4.013, 2.838], [-2.007, 4.013, 2.838], [-6.02, 8.027, 2.838], [-10.033, 8.027, 2.838], [0.0, 4.013, 4.257], [-8.027, 8.027, 4.257], [4.013, 4.013, 4.257], [-4.013, 4.013, 4.257], [-4.013, 8.027, 4.257], [-0.071, 6.024, 5.732], [-7.99, 10.028, 5.695], [0.095, 2.011, 5.683], [-3.998, 6.043, 5.717], [-8.062, 5.994, 5.677], [2.036, 5.659, 6.973], [-2.144, 3.776, 8.047], [-6.025, 9.677, 7.184], [-6.013, 5.585, 7.052], [-2.065, 6.58, 7.25], [-9.939, 10.2, 7.263], [-10.53, 7.925, 8.326], [-7.82, 7.578, 8.23], [2.997, 4.337, 9.272], [-2.647, 5.541, 9.932], [-4.761, 7.33, 9.553], [-0.04, 6.949, 9.876], [-1.484, 2.903, 10.427], [-6.094, 4.77, 9.65], [1.13, 2.311, 10.148], [-8.261, 9.757, 9.97], [-4.505, 9.821, 10.192], [-10.269, 7.566, 11.182], [0.526, 4.765, 11.52], [-6.843, 8.031, 11.414], [-1.486, 6.661, 12.144], [-0.372, 1.042, 12.061], [-4.932, 6.022, 11.97], [-2.737, 3.792, 12.802], [-9.264, 10.377, 12.605], [-3.735, 8.822, 12.622], [0.003, 3.005, 13.775], [-5.298, 4.359, 13.973], [-8.597, 7.669, 13.572], [-6.548, 9.699, 13.617], [1.99, 5.029, 13.88], [-3.267, 6.307, 13.939], [-11.185, 8.282, 14.391], [-0.562, 5.606, 14.566], [-5.972, 7.06, 14.387], [-3.71, 4.733, 16.128], [1.636, 3.378, 15.94], [-4.977, 10.062, 15.784], [-2.813, 7.832, 16.108], [-1.465, 2.524, 16.014], [-8.151, 9.219, 15.774], [-0.562, 5.604, 17.693], [-11.341, 8.356, 17.505], [-5.98, 7.001, 17.501], [-3.256, 6.288, 18.332], [2.095, 4.952, 18.312], [-8.695, 7.723, 18.038], [-5.267, 4.279, 18.336], [0.091, 2.954, 18.316], [-6.686, 9.724, 18.043], [-3.999, 9.036, 18.907], [-2.571, 3.598, 19.082], [-9.311, 10.343, 18.986], [-1.756, 6.775, 20.637], [-0.368, 1.414, 20.631], [-7.084, 8.105, 20.366], [-4.896, 5.902, 20.496], [0.501, 4.55, 20.674], [-6.162, 11.199, 20.357]]}, "structure_relaxed_in_r2scan": {"lattice_angstrom": [[4.013, 4.013, 0.0], [-12.04, 8.027, 0.0], [-1.401, -1.435, 37.873]], "species": ["Zr", "Zr", "Zr", "Rh", "Rh", "Rh", "Rh", "Rh", "Rh", "Zr", "Zr", "Zr", "Ge", "Ge", "Zr", "Zr", "Zr", "Zr", "Ge", "Rh", "Ge", "Ge", "Ge", "Zr", "Zr", "Ge", "Ge", "Ge", "Ge", "Zr", "Ge", "Ge", "Ge", "Ge", "Ge", "Ge", "Ge", "Ge", "Ge", "Ge", "Ge", "Ge", "Ge", "Ge", "Ge", "Ge", "Ge", "Ge", "Ge", "Ge", "Ge", "Ge", "Ge", "Ge", "Ge", "Ge", "Ge", "Ge", "Ge", "Ge", "Ge", "Ge", "Ge", "Ge", "Ge", "Ge", "Ge", "Ge", "Ge", "Ge", "Ge", "Ge", "Ge", "Ge", "Ge", "Ge", "Ge", "Ge", "Ge", "Ge", "Ge", "Ge", "Ge", "Ge", "Ge", "Ge", "Ge", "Ge", "Ge", "Ge", "Ge", "Ge", "Zr", "Zr", "Zr", "Ge", "Ge", "Ge", "Zr", "Ge", "Ge", "Ge", "Zr", "Zr", "Zr", "Ge", "Ge", "Ge", "Zr", "Zr", "Zr", "Rh", "Rh", "Rh", "Rh", "Rh", "Rh", "Zr", "Zr", "Zr", "Zr", "Zr", "Zr", "Zr", "Zr", "Zr", "Zr", "Zr", "Zr", "Rh", "Rh", "Rh", "Rh", "Rh", "Rh", "Zr", "Zr", "Zr", "Zr", "Zr", "Zr", "Zr", "Zr", "Zr"], "cartesian_positions_angstrom": [[-6.741, 6.325, -16.091], [-1.329, 5.044, -15.727], [-7.962, 11.859, -15.723], [-7.348, 9.279, -15.359], [-9.376, 7.225, -15.293], [-3.998, 5.666, -15.197], [-0.515, 2.298, -15.004], [1.462, 4.336, -14.956], [-1.924, 7.639, -15.137], [-4.688, 8.218, -14.682], [-3.369, 3.053, -14.059], [-9.826, 9.777, -14.088], [-7.556, 7.569, -13.594], [-0.447, 3.94, -13.169], [-2.5, 6.064, -12.868], [-5.944, 5.413, -13.047], [-6.282, 10.351, -12.833], [-1.061, 1.013, -12.62], [-4.635, 7.953, -11.973], [0.278, 5.614, -11.595], [-4.093, 4.027, -11.503], [-8.71, 10.562, -11.448], [-10.49, 8.713, -11.536], [-7.496, 8.098, -10.909], [0.715, 3.033, -10.433], [-7.137, 5.306, -10.38], [-1.702, 5.757, -10.129], [-1.852, 1.804, -10.014], [-5.611, 10.235, -9.962], [-4.47, 6.162, -9.895], [-10.108, 8.523, -8.68], [-2.031, 7.845, -8.643], [-2.018, 3.847, -8.586], [2.117, 3.868, -8.369], [-6.018, 8.134, -8.524], [-4.026, 4.008, -7.131], [-0.013, 3.992, -7.095], [-11.935, 8.026, -7.048], [-8.09, 8.168, -7.18], [-3.998, 8.005, -7.098], [-0.003, 2.013, -5.656], [-8.035, 6.09, -5.744], [-8.008, 10.05, -5.635], [-0.016, 6.012, -5.686], [-4.024, 6.012, -5.671], [-6.02, 10.033, -4.257], [-2.007, 6.02, -4.257], [-6.02, 6.02, -4.257], [2.007, 2.007, -4.257], [-2.007, 2.007, -4.257], [-10.033, 8.027, -2.838], [-2.007, 8.027, -2.838], [-6.02, 8.027, -2.838], [2.007, 4.013, -2.838], [-2.007, 4.013, -2.838], [-4.013, 8.027, -1.419], [0.0, 4.013, -1.419], [-4.013, 4.013, -1.419], [-8.027, 8.027, -1.419], [4.013, 4.013, -1.419], [-8.027, 6.02, 0.0], [0.0, 6.02, 0.0], [-4.013, 6.02, 0.0], [-8.027, 10.033, 0.0], [0.0, 2.007, 0.0], [-2.007, 6.02, 1.419], [2.007, 2.007, 1.419], [-2.007, 2.007, 1.419], [-6.02, 6.02, 1.419], [-6.02, 10.033, 1.419], [-2.007, 8.027, 2.838], [2.007, 4.013, 2.838], [-2.007, 4.013, 2.838], [-6.02, 8.027, 2.838], [-10.033, 8.027, 2.838], [0.0, 4.013, 4.257], [-8.027, 8.027, 4.257], [4.013, 4.013, 4.257], [-4.013, 4.013, 4.257], [-4.013, 8.027, 4.257], [-0.068, 6.027, 5.716], [-8.001, 10.029, 5.681], [0.113, 2.016, 5.681], [-3.98, 6.043, 5.72], [-8.066, 5.989, 5.681], [2.04, 5.668, 6.962], [-2.119, 3.782, 8.082], [-6.044, 9.649, 7.163], [-6.005, 5.501, 7.028], [-2.04, 6.624, 7.254], [-9.947, 10.184, 7.284], [-10.44, 7.859, 8.357], [-7.693, 7.54, 8.266], [3.074, 4.332, 9.21], [-2.619, 5.644, 9.898], [-4.8, 7.399, 9.528], [0.029, 7.024, 9.941], [-1.408, 2.964, 10.411], [-6.027, 4.845, 9.7], [1.205, 2.294, 10.181], [-8.196, 9.768, 9.972], [-4.455, 9.812, 10.291], [-10.195, 7.636, 11.262], [0.534, 4.809, 11.507], [-6.796, 8.088, 11.479], [-1.521, 6.677, 12.168], [-0.411, 1.011, 12.033], [-4.936, 6.058, 12.053], [-2.703, 3.791, 12.775], [-9.202, 10.392, 12.688], [-3.747, 8.906, 12.772], [0.044, 3.0, 13.666], [-5.258, 4.355, 13.963], [-8.569, 7.716, 13.614], [-6.526, 9.716, 13.661], [1.979, 5.063, 13.824], [-3.267, 6.315, 13.96], [-11.174, 8.31, 14.422], [-0.538, 5.584, 14.612], [-5.989, 7.124, 14.461], [-3.627, 4.679, 16.108], [1.644, 3.41, 15.944], [-5.029, 10.152, 15.864], [-2.867, 7.942, 16.066], [-1.396, 2.488, 15.977], [-8.151, 9.252, 15.825], [-0.541, 5.561, 17.693], [-11.346, 8.34, 17.483], [-5.997, 7.004, 17.496], [-3.264, 6.302, 18.188], [2.093, 4.92, 18.307], [-8.722, 7.732, 18.116], [-5.262, 4.255, 18.198], [0.1, 2.909, 18.31], [-6.699, 9.708, 18.111], [-3.982, 9.034, 18.847], [-2.572, 3.583, 19.068], [-9.328, 10.343, 18.906], [-1.778, 6.716, 20.526], [-0.483, 1.484, 20.605], [-7.056, 8.072, 20.338], [-4.893, 5.816, 20.402], [0.484, 4.51, 20.639], [-6.148, 11.17, 20.354]]}}, {"contact_face": "(110)", "contact_strains_percent": [6.4, -2.9], "area_angstrom2": 80.5, "formula": "Ge87Rh18Zr43", "electron_barrier_eV": 0.59, "hole_barrier_eV": 0.06, "interface_energy_J_per_m2": -0.7, "k_mesh": [6, 2, 1], "largest_force_eV_per_angstrom": 0.081, "relaxation_settled": true, "thickest_mixed_layer_angstrom": 3.1, "contact_atoms": 61, "contact_atoms_over_3.6_angstrom_from_the_semiconductors": 25, "structure_from_the_learned_potential": {"lattice_angstrom": [[4.013, 4.013, 0.0], [-12.04, 8.027, 0.0], [-1.589, -0.649, 38.732]], "species": ["Zr", "Zr", "Zr", "Rh", "Rh", "Rh", "Rh", "Rh", "Rh", "Zr", "Zr", "Zr", "Ge", "Ge", "Ge", "Zr", "Zr", "Zr", "Ge", "Ge", "Zr", "Ge", "Ge", "Ge", "Ge", "Zr", "Zr", "Ge", "Ge", "Ge", "Ge", "Ge", "Ge", "Ge", "Ge", "Ge", "Ge", "Ge", "Ge", "Ge", "Ge", "Ge", "Ge", "Ge", "Ge", "Ge", "Ge", "Ge", "Ge", "Ge", "Ge", "Ge", "Ge", "Ge", "Ge", "Ge", "Ge", "Ge", "Ge", "Ge", "Ge", "Ge", "Ge", "Ge", "Ge", "Ge", "Ge", "Ge", "Ge", "Ge", "Ge", "Ge", "Ge", "Ge", "Ge", "Ge", "Ge", "Ge", "Ge", "Ge", "Ge", "Ge", "Ge", "Ge", "Ge", "Ge", "Ge", "Ge", "Ge", "Ge", "Ge", "Ge", "Ge", "Ge", "Ge", "Ge", "Ge", "Zr", "Zr", "Zr", "Ge", "Ge", "Zr", "Ge", "Zr", "Zr", "Zr", "Ge", "Ge", "Ge", "Ge", "Ge", "Zr", "Zr", "Zr", "Rh", "Rh", "Rh", "Rh", "Rh", "Rh", "Zr", "Zr", "Zr", "Zr", "Zr", "Zr", "Zr", "Zr", "Zr", "Zr", "Zr", "Zr", "Rh", "Rh", "Rh", "Rh", "Rh", "Rh", "Zr", "Zr", "Zr", "Zr", "Zr", "Zr", "Zr", "Zr", "Zr"], "cartesian_positions_angstrom": [[-3.025, 5.686, -15.59], [-8.488, 7.027, -15.512], [2.147, 4.264, -15.501], [-11.135, 7.666, -14.826], [-6.315, 9.058, -14.818], [-5.146, 3.636, -14.818], [0.28, 2.316, -14.789], [-0.389, 4.977, -14.794], [-5.725, 6.414, -14.68], [-3.639, 8.464, -13.86], [-9.119, 9.62, -13.73], [-2.445, 2.944, -13.682], [-4.21, 5.218, -13.117], [-0.641, 0.688, -13.083], [-7.303, 7.545, -12.979], [-1.645, 6.108, -12.587], [-6.091, 10.473, -12.498], [0.823, 3.665, -12.39], [-10.585, 9.063, -11.282], [-7.749, 5.547, -11.193], [-5.077, 7.011, -11.164], [-8.643, 10.869, -11.162], [0.557, 6.124, -11.092], [-1.575, 3.903, -11.068], [-5.621, 4.228, -10.868], [-8.049, 8.193, -10.268], [-1.057, 1.382, -10.15], [-2.909, 5.696, -9.789], [-5.761, 9.954, -9.718], [-10.143, 9.111, -8.641], [1.8, 3.583, -8.493], [-5.83, 7.743, -8.548], [-2.031, 7.66, -8.476], [-2.042, 3.515, -8.467], [-0.013, 0.124, -7.245], [-8.008, 8.085, -7.256], [-4.05, 3.901, -7.096], [-3.962, 8.04, -7.029], [-0.091, 4.018, -7.027], [-0.033, 2.009, -5.654], [-8.041, 6.101, -5.714], [-7.974, 10.095, -5.778], [-0.004, 5.994, -5.623], [-4.007, 5.971, -5.688], [-6.02, 10.033, -4.257], [-2.007, 6.02, -4.257], [-6.02, 6.02, -4.257], [2.007, 2.007, -4.257], [-2.007, 2.007, -4.257], [-10.033, 8.027, -2.838], [-2.007, 8.027, -2.838], [-6.02, 8.027, -2.838], [2.007, 4.013, -2.838], [-2.007, 4.013, -2.838], [-4.013, 8.027, -1.419], [0.0, 4.013, -1.419], [-4.013, 4.013, -1.419], [-8.027, 8.027, -1.419], [4.013, 4.013, -1.419], [-8.027, 6.02, 0.0], [0.0, 6.02, 0.0], [-4.013, 6.02, 0.0], [-8.027, 10.033, 0.0], [0.0, 2.007, 0.0], [-2.007, 6.02, 1.419], [2.007, 2.007, 1.419], [-2.007, 2.007, 1.419], [-6.02, 6.02, 1.419], [-6.02, 10.033, 1.419], [-2.007, 8.027, 2.838], [2.007, 4.013, 2.838], [-2.007, 4.013, 2.838], [-6.02, 8.027, 2.838], [-10.033, 8.027, 2.838], [0.0, 4.013, 4.257], [-8.027, 8.027, 4.257], [4.013, 4.013, 4.257], [-4.013, 4.013, 4.257], [-4.013, 8.027, 4.257], [-0.015, 5.99, 5.706], [-8.086, 10.018, 5.724], [0.025, 2.037, 5.678], [-3.982, 6.028, 5.652], [-8.005, 6.021, 5.668], [-5.981, 5.986, 7.072], [-1.964, 2.014, 7.076], [-6.008, 10.119, 7.063], [-2.05, 5.872, 7.148], [1.953, 2.084, 7.241], [-5.732, 3.943, 8.428], [-6.026, 8.072, 8.439], [-10.285, 8.03, 8.635], [2.252, 4.146, 8.633], [-2.254, 3.845, 8.73], [0.004, 4.937, 9.391], [-3.737, 8.044, 9.84], [-8.106, 8.333, 9.863], [-5.609, 10.026, 10.623], [-6.202, 6.348, 10.687], [-4.542, 3.291, 10.784], [-7.538, 11.683, 11.283], [-3.601, 5.801, 11.155], [2.054, 4.785, 11.367], [0.564, 2.406, 11.347], [-1.485, 4.13, 11.479], [-9.058, 9.347, 12.38], [-3.515, 8.038, 12.714], [-6.158, 8.281, 12.757], [-7.939, 6.682, 12.817], [-2.881, 2.634, 13.26], [-1.33, 6.21, 13.28], [0.324, 0.863, 13.492], [-4.56, 5.008, 13.834], [0.625, 3.686, 14.115], [-6.232, 10.59, 14.1], [-7.918, 8.395, 14.807], [-1.981, 4.381, 14.872], [-8.817, 11.068, 14.871], [-1.405, 1.678, 15.018], [-7.261, 5.708, 15.044], [-2.768, 7.038, 15.118], [-5.347, 7.742, 15.548], [-10.502, 9.139, 15.87], [-0.009, 6.411, 15.866], [-6.172, 4.578, 17.256], [-0.824, 3.242, 17.192], [-7.523, 9.963, 17.141], [-3.116, 5.437, 17.215], [2.232, 4.194, 17.216], [-8.493, 6.831, 17.124], [0.015, 6.375, 18.833], [-10.658, 9.045, 18.825], [-5.357, 7.721, 18.732], [-2.694, 7.04, 19.476], [-1.302, 1.694, 19.495], [-7.979, 8.376, 19.424], [-1.984, 4.36, 19.504], [-8.664, 11.043, 19.489], [-7.357, 5.704, 19.466], [-4.662, 5.055, 20.155], [0.696, 3.699, 20.167], [-5.997, 10.375, 20.132], [-1.522, 5.912, 21.741], [-0.176, 0.528, 21.755], [-6.827, 7.249, 21.742], [-2.501, 2.77, 21.789], [-9.179, 9.457, 21.777], [-3.792, 8.216, 21.759]]}, "structure_relaxed_in_r2scan": {"lattice_angstrom": [[4.013, 4.013, 0.0], [-12.04, 8.027, 0.0], [-1.564, -0.71, 38.629]], "species": ["Zr", "Zr", "Zr", "Rh", "Rh", "Rh", "Rh", "Rh", "Rh", "Zr", "Zr", "Zr", "Ge", "Ge", "Ge", "Zr", "Zr", "Zr", "Ge", "Ge", "Zr", "Ge", "Ge", "Ge", "Ge", "Zr", "Zr", "Ge", "Ge", "Ge", "Ge", "Ge", "Ge", "Ge", "Ge", "Ge", "Ge", "Ge", "Ge", "Ge", "Ge", "Ge", "Ge", "Ge", "Ge", "Ge", "Ge", "Ge", "Ge", "Ge", "Ge", "Ge", "Ge", "Ge", "Ge", "Ge", "Ge", "Ge", "Ge", "Ge", "Ge", "Ge", "Ge", "Ge", "Ge", "Ge", "Ge", "Ge", "Ge", "Ge", "Ge", "Ge", "Ge", "Ge", "Ge", "Ge", "Ge", "Ge", "Ge", "Ge", "Ge", "Ge", "Ge", "Ge", "Ge", "Ge", "Ge", "Ge", "Ge", "Ge", "Ge", "Ge", "Ge", "Ge", "Ge", "Ge", "Ge", "Zr", "Zr", "Zr", "Ge", "Ge", "Zr", "Ge", "Zr", "Zr", "Zr", "Ge", "Ge", "Ge", "Ge", "Ge", "Zr", "Zr", "Zr", "Rh", "Rh", "Rh", "Rh", "Rh", "Rh", "Zr", "Zr", "Zr", "Zr", "Zr", "Zr", "Zr", "Zr", "Zr", "Zr", "Zr", "Zr", "Rh", "Rh", "Rh", "Rh", "Rh", "Rh", "Zr", "Zr", "Zr", "Zr", "Zr", "Zr", "Zr", "Zr", "Zr"], "cartesian_positions_angstrom": [[-3.021, 5.702, -15.608], [-8.621, 6.972, -15.56], [2.028, 4.228, -15.468], [-11.235, 7.673, -14.74], [-6.521, 9.015, -14.878], [-5.167, 3.631, -14.782], [0.166, 2.309, -14.696], [-0.462, 4.975, -14.664], [-5.761, 6.426, -14.709], [-3.72, 8.468, -14.002], [-9.154, 9.621, -13.76], [-2.532, 2.961, -13.654], [-4.285, 5.235, -13.112], [-0.809, 0.725, -13.044], [-7.377, 7.466, -13.026], [-1.762, 6.159, -12.555], [-6.069, 10.421, -12.552], [0.72, 3.571, -12.356], [-10.603, 8.952, -11.197], [-7.696, 5.474, -11.255], [-5.129, 7.036, -11.222], [-8.561, 10.869, -11.16], [0.477, 6.031, -11.045], [-1.643, 3.978, -10.916], [-5.576, 4.197, -10.712], [-8.041, 8.166, -10.282], [-1.121, 1.369, -10.17], [-3.084, 5.774, -9.77], [-5.717, 9.913, -9.793], [-10.166, 9.122, -8.608], [1.843, 3.615, -8.415], [-5.793, 7.704, -8.591], [-2.052, 7.598, -8.387], [-1.971, 3.333, -8.367], [0.002, 0.111, -7.195], [-7.98, 8.099, -7.29], [-4.004, 3.951, -7.117], [-3.998, 8.057, -6.992], [-0.064, 4.024, -6.978], [-0.024, 2.004, -5.626], [-8.05, 6.128, -5.715], [-7.973, 10.075, -5.768], [-0.002, 6.025, -5.62], [-4.006, 5.99, -5.672], [-6.02, 10.033, -4.257], [-2.007, 6.02, -4.257], [-6.02, 6.02, -4.257], [2.007, 2.007, -4.257], [-2.007, 2.007, -4.257], [-10.033, 8.027, -2.838], [-2.007, 8.027, -2.838], [-6.02, 8.027, -2.838], [2.007, 4.013, -2.838], [-2.007, 4.013, -2.838], [-4.013, 8.027, -1.419], [0.0, 4.013, -1.419], [-4.013, 4.013, -1.419], [-8.027, 8.027, -1.419], [4.013, 4.013, -1.419], [-8.027, 6.02, 0.0], [0.0, 6.02, 0.0], [-4.013, 6.02, 0.0], [-8.027, 10.033, 0.0], [0.0, 2.007, 0.0], [-2.007, 6.02, 1.419], [2.007, 2.007, 1.419], [-2.007, 2.007, 1.419], [-6.02, 6.02, 1.419], [-6.02, 10.033, 1.419], [-2.007, 8.027, 2.838], [2.007, 4.013, 2.838], [-2.007, 4.013, 2.838], [-6.02, 8.027, 2.838], [-10.033, 8.027, 2.838], [0.0, 4.013, 4.257], [-8.027, 8.027, 4.257], [4.013, 4.013, 4.257], [-4.013, 4.013, 4.257], [-4.013, 8.027, 4.257], [-0.002, 5.994, 5.689], [-8.097, 10.018, 5.72], [0.01, 2.034, 5.664], [-3.969, 6.029, 5.647], [-8.009, 6.022, 5.663], [-5.978, 5.977, 7.055], [-1.974, 2.015, 7.08], [-6.01, 10.121, 7.061], [-2.032, 5.86, 7.132], [1.936, 2.106, 7.214], [-5.668, 3.933, 8.379], [-6.005, 8.065, 8.431], [-10.252, 8.063, 8.59], [2.224, 4.143, 8.628], [-2.206, 3.843, 8.741], [0.014, 5.0, 9.434], [-3.578, 8.034, 9.924], [-8.082, 8.399, 9.836], [-5.552, 10.07, 10.47], [-6.156, 6.384, 10.66], [-4.594, 3.288, 10.802], [-7.48, 11.769, 11.226], [-3.581, 5.802, 11.129], [2.069, 4.76, 11.43], [0.576, 2.377, 11.365], [-1.488, 4.097, 11.485], [-8.988, 9.361, 12.318], [-3.516, 8.051, 12.718], [-6.181, 8.402, 12.641], [-7.897, 6.708, 12.763], [-2.897, 2.646, 13.289], [-1.368, 6.22, 13.284], [0.313, 0.905, 13.531], [-4.509, 5.008, 13.834], [0.649, 3.721, 14.176], [-6.182, 10.643, 14.099], [-7.946, 8.452, 14.785], [-1.926, 4.391, 14.887], [-8.798, 11.115, 14.897], [-1.429, 1.693, 15.099], [-7.232, 5.76, 15.007], [-2.772, 7.06, 15.147], [-5.379, 7.74, 15.48], [-10.468, 9.151, 15.895], [-0.026, 6.445, 15.91], [-6.131, 4.637, 17.229], [-0.774, 3.265, 17.227], [-7.438, 9.981, 17.076], [-3.072, 5.468, 17.247], [2.269, 4.208, 17.253], [-8.521, 6.827, 17.071], [0.015, 6.302, 18.815], [-10.662, 9.049, 18.778], [-5.326, 7.69, 18.639], [-2.621, 7.028, 19.464], [-1.297, 1.675, 19.543], [-7.979, 8.357, 19.326], [-2.007, 4.306, 19.442], [-8.68, 10.996, 19.393], [-7.337, 5.686, 19.311], [-4.66, 5.055, 20.136], [0.692, 3.678, 20.224], [-6.021, 10.323, 20.083], [-1.55, 5.824, 21.696], [-0.216, 0.464, 21.722], [-6.758, 7.217, 21.627], [-2.586, 2.713, 21.753], [-9.243, 9.394, 21.666], [-3.823, 8.203, 21.657]]}}], "notes_on_the_results": {"notes": ["at hole barriers under 0.02 eV the Fermi level is inside r²SCAN's own valence band, whose holes may hold the barrier up", "in all of its cells the two crystals have mixed, so the interface isn't abrupt: the barrier there is that of the mixed layer found, and not of the contact's own crystal and face, and the interface energy includes the heat of that reaction, as far as this thin cell and short search let it go", "the search could add or remove atoms at the chemical potentials given, as if from a reservoir, and the interface energy includes what that gained; had the two crystals been their only source, with pure elements left over, the same cells would give −0.39 J/m², or less if those elements reacted in turn"]}, "run_times": ["structure search with the learned potential PET-MAD, 3 runs (142 to 148 atoms): 616 to 814 s each on 16 vCPUs (AMD EPYC).", "r²SCAN relaxation in our DFT code, 2 runs (144 to 148 atoms): 405 to 897 s each on 16 vCPUs (Intel Xeon).", "r²SCAN single point in our DFT code (144 atoms): 236 s on 60 vCPUs (AMD EPYC).", "r²SCAN single point in our DFT code (148 atoms): 201 s on 60 vCPUs (AMD EPYC)."]}